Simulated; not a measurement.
{"material": "monolayer GaTe on HfN(100)", "family": "contacts to monolayer semiconductors", "design": {"channel": "GaTe", "contact": "HfN", "face": null}, "system": "monolayer GaTe on HfN(100)", "channel": "GaTe", "contact": "HfN", "contact_structure": "rock salt", "contact_face": "(100)", "method": "One unstrained sheet on a slab of the contact, relaxed in r²SCAN+rVV10 by our DFT code, with 0.1 eV of Gaussian smearing, from a structure that the learned potential PET-MAD had chosen and relaxed. The free sheet's HSE06 band edges, with spin–orbit shifts from r²SCAN in VASP, are placed by the electrostatic potential at the sheet's innermost atoms. The values are the cells' weighted mean.", "check_against_measurements": {"summary": "Against published spectra of 18 monolayers on clean conductors (such as those of Bruix et al.), hole barriers were 0.20 eV off (root mean square, and 0.64 at worst), and the change from one channel to another 0.13 eV off, while three monolayer transistors' electron barriers (Xing et al. and Liu et al.) were 0.16 to 0.63 eV under the calculated ones. The change from one contact to another is much less sure: in those spectra it was 0.23 eV off, no better than predicting no change (0.20), and in devices, mostly of thicker flakes that were calculated as one sheet, it was 0.34 eV off against 0.42, a gain that rests on one laboratory's series, with only 5 of 14 large calculated changes measured at half their size or more. One more measured contact gave no result, as its relaxation didn't settle. A later comparison, with one spectrum each of MoSSe, WSSe, PtTe₂, phosphorene, arsenene and PbI₂ (such as that of Sakano et al.), was worse: their hole barriers were 0.38 eV off (0.73 for phosphorene), and a change of channel 0.41 eV, against 0.73 for predicting none. Beyond those, only the dichalcogenides of Mo and W, PtSe₂, InSe and GaSe were compared. The other properties, the metallic compounds and most of the other contacts weren't.", "properties": {"electron barrier": {"bar": "missed, with an error of 0.23 eV in a change of contact in spectra, against 0.20 for predicting no change, though it met the bar in devices and, over all the spectra, for a change of channel", "least_change_taken_as_resolved": "0.45 eV"}, "hole barrier": {"bar": "missed, with an error of 0.23 eV in a change of contact in spectra, against 0.20 for predicting no change, though it met the bar in devices and, over all the spectra, for a change of channel", "least_change_taken_as_resolved": "0.45 eV"}}, "failed": {"a barrier's change between two contacts, against spectra": "an error in a change of 0.23 eV, against a bar of 0.40 and 0.20 for predicting no change, though it beat that against devices"}}, "limits": "This is an ideal, clean and static contact to an undoped sheet, unlike a metal that is evaporated straight onto one. The free sheet's edges are moved rigidly, which leaves out the contact's screening of the gap and the mixing of their states. Barriers read from transistors can be far lower. Only pure Fe, Co and Ni have spin, and no charge density wave is looked for, though a contact's free top layer can relax into one. The sheet can shift one thin slab's work function by up to about 0.3 eV.", "caution": "Some of these results are doubtful; see the notes after them.", "definitions": "The electron barrier is the sheet's conduction edge less the Fermi level, and the hole barrier the Fermi level less its valence edge. The spacing is between the two facing planes of atoms. The work of separation parts the two without letting either relax.", "free_sheet": {"structure": "GaSe type", "lattice_A": [4.064, 4.064], "ionisation_energy_eV": 5.626, "electron_affinity_eV": 3.504}, "values": {"electron_barrier_eV": 0.387, "hole_barrier_eV": 1.736, "work_function_of_slab_underside_eV": 2.285, "vacuum_level_change_on_adding_sheet_eV": 1.69, "rigid_work_of_separation_J_per_m2": 1.089, "spacing_between_outer_planes_A": 3.01}, "cells": [{"contact_thickness": "4 planes", "contact_strains": [-0.0018, -0.0335], "area_A2": 157.33, "weight": 0.5, "values": {"electron_barrier_eV": 0.476, "hole_barrier_eV": 1.646, "work_function_of_slab_underside_eV": 2.288, "vacuum_level_change_on_adding_sheet_eV": 1.778, "rigid_work_of_separation_J_per_m2": 1.196, "spacing_between_outer_planes_A": 2.981}, "largest_force_eV_per_A": 0.084, "structure_from_learned_potential": {"cell_A": [[-0.0, 7.039, 0.0], [-22.351, -3.519, 0.0], [0.0, 0.0, 29.159]], "symbols": ["Ga", "Ga", "Te", "Te", "Ga", "Ga", "Te", "Te", "Ga", "Ga", "Te", "Te", "Ga", "Ga", "Te", "Te", "Ga", "Ga", "Te", "Te", "Ga", "Ga", "Te", "Te", "Ga", "Ga", "Te", "Te", "Ga", "Ga", "Te", "Te", "Ga", "Ga", "Te", "Te", "Ga", "Ga", "Te", "Te", "Ga", "Ga", "Te", "Te", "Hf", "Hf", "Hf", "Hf", "Hf", "Hf", "Hf", "Hf", "Hf", "Hf", "Hf", "Hf", "Hf", "Hf", "Hf", "Hf", "N", "N", "N", "N", "N", "N", "N", "N", "N", "N", "N", "N", "N", "N", "N", "N", "Hf", "Hf", "Hf", "Hf", "Hf", "Hf", "Hf", "Hf", "Hf", "Hf", "Hf", "Hf", "Hf", "Hf", "Hf", "Hf", "N", "N", "N", "N", "N", "N", "N", "N", "N", "N", "N", "N", "N", "N", "N", "N", "Hf", "Hf", "Hf", "Hf", "Hf", "Hf", "Hf", "Hf", "Hf", "Hf", "Hf", "Hf", "Hf", "Hf", "Hf", "Hf", "N", "N", "N", "N", "N", "N", "N", "N", "N", "N", "N", "N", "N", "N", "N", "N", "Hf", "Hf", "Hf", "Hf", "Hf", "Hf", "Hf", "Hf", "Hf", "Hf", "Hf", "Hf", "Hf", "Hf", "Hf", "Hf", "N", "N", "N", "N", "N", "N", "N", "N", "N", "N", "N", "N", "N", "N", "N", "N"], "positions_A": [[-28.851, 2.528, 20.879], [-28.89, 2.472, 18.46], [-28.852, 4.878, 22.135], [-28.906, 4.756, 17.098], [-24.796, 2.56, 20.809], [-24.776, 2.577, 18.359], [-24.767, 4.919, 22.048], [-24.778, 4.989, 17.11], [-26.851, 6.071, 20.851], [-26.865, 6.041, 18.418], [-26.8, 8.414, 22.115], [-26.888, 8.368, 17.076], [-20.65, 2.632, 20.864], [-20.614, 2.671, 18.436], [-20.665, 4.973, 22.126], [-20.576, 4.976, 17.054], [-22.698, 6.098, 20.839], [-22.671, 6.14, 18.4], [-22.72, 8.472, 22.048], [-22.629, 8.508, 17.117], [-16.595, 2.62, 20.829], [-16.57, 2.643, 18.373], [-16.624, 4.958, 22.096], [-16.57, 5.042, 17.077], [-18.646, 6.161, 20.841], [-18.605, 6.187, 18.397], [-18.626, 8.493, 22.116], [-18.587, 8.56, 17.057], [-12.564, 2.578, 20.878], [-12.574, 2.542, 18.449], [-12.576, 4.91, 22.16], [-12.603, 4.849, 17.085], [-14.567, 6.11, 20.874], [-14.566, 6.118, 18.444], [-14.6, 8.458, 22.124], [-14.542, 8.416, 17.08], [-8.538, 2.514, 20.867], [-8.571, 2.461, 18.428], [-8.543, 4.875, 22.104], [-8.588, 4.82, 17.144], [-10.574, 6.081, 20.862], [-10.603, 6.031, 18.421], [-10.562, 8.409, 22.15], [-10.625, 8.393, 17.079], [-2.793, 5.714, 13.836], [-1.403, 2.847, 13.848], [-0.007, -0.012, 13.845], [-5.565, 4.418, 13.879], [-4.176, 1.542, 13.849], [-8.368, 3.102, 13.847], [-6.968, 0.252, 13.883], [-12.569, 4.629, 13.916], [-11.154, 1.756, 13.904], [-9.756, -1.099, 13.853], [-15.372, 3.293, 13.85], [-13.978, 0.456, 13.886], [-18.177, 1.955, 13.906], [-16.768, -0.91, 13.881], [-20.97, 0.654, 13.85], [-19.586, -2.21, 13.891], [-21.678, -1.432, 13.908], [-20.275, 2.734, 13.933], [-18.871, -0.138, 13.93], [-2.089, 0.752, 13.891], [-0.711, 4.939, 13.874], [-4.876, -0.531, 13.922], [-3.478, 3.624, 13.917], [-9.054, 0.999, 13.934], [-7.655, 5.191, 13.915], [-6.268, 2.341, 13.91], [-11.865, -0.323, 13.936], [-10.462, 3.856, 13.943], [-14.668, -1.649, 13.935], [-13.262, 2.536, 13.934], [-17.48, 4.044, 13.921], [-16.079, 1.199, 13.929], [-2.095, 0.77, 11.602], [-0.698, 4.949, 11.602], [-21.653, -1.43, 11.602], [-4.889, -0.55, 11.602], [-3.492, 3.629, 11.602], [-7.683, 5.169, 11.602], [-6.286, 2.31, 11.602], [-11.874, -0.33, 11.602], [-10.477, 3.849, 11.602], [-9.08, 0.99, 11.602], [-14.668, -1.65, 11.602], [-13.271, 2.53, 11.602], [-17.462, 4.069, 11.602], [-16.065, 1.21, 11.602], [-20.256, 2.75, 11.602], [-18.859, -0.11, 11.602], [-20.954, 0.66, 11.721], [-19.557, -2.2, 11.721], [-18.16, 1.98, 11.721], [-1.397, 2.86, 11.721], [0.0, 0.0, 11.721], [-4.191, 1.54, 11.721], [-2.794, 5.719, 11.721], [-8.382, 3.08, 11.721], [-6.985, 0.22, 11.721], [-5.588, 4.399, 11.721], [-11.176, 1.76, 11.721], [-9.779, -1.1, 11.721], [-13.97, 0.44, 11.721], [-12.572, 4.619, 11.721], [-16.763, -0.88, 11.721], [-15.366, 3.299, 11.721], [-1.397, 2.86, 9.405], [0.0, 0.0, 9.405], [-20.954, 0.66, 9.405], [-4.191, 1.54, 9.405], [-2.794, 5.719, 9.405], [-6.985, 0.22, 9.405], [-5.588, 4.399, 9.405], [-11.176, 1.76, 9.405], [-9.779, -1.1, 9.405], [-8.382, 3.08, 9.405], [-13.97, 0.44, 9.405], [-12.572, 4.619, 9.405], [-16.763, -0.88, 9.405], [-15.366, 3.299, 9.405], [-19.557, -2.2, 9.405], [-18.16, 1.98, 9.405], [-20.256, 2.75, 9.318], [-18.859, -0.11, 9.318], [-17.462, 4.069, 9.318], [-0.698, 4.949, 9.318], [-21.653, -1.43, 9.318], [-3.492, 3.629, 9.318], [-2.095, 0.77, 9.318], [-7.683, 5.169, 9.318], [-6.286, 2.31, 9.318], [-4.889, -0.55, 9.318], [-10.477, 3.849, 9.318], [-9.08, 0.99, 9.318], [-13.271, 2.53, 9.318], [-11.874, -0.33, 9.318], [-16.065, 1.21, 9.318], [-14.668, -1.65, 9.318], [-0.698, 4.949, 7.195], [-21.653, -1.43, 7.195], [-20.256, 2.75, 7.195], [-3.492, 3.629, 7.195], [-2.095, 0.77, 7.195], [-6.286, 2.31, 7.195], [-4.889, -0.55, 7.195], [-10.477, 3.849, 7.195], [-9.08, 0.99, 7.195], [-7.683, 5.169, 7.195], [-13.271, 2.53, 7.195], [-11.874, -0.33, 7.195], [-16.065, 1.21, 7.195], [-14.668, -1.65, 7.195], [-18.859, -0.11, 7.195], [-17.462, 4.069, 7.195], [-19.557, -2.2, 7.0], [-18.16, 1.98, 7.0], [-16.763, -0.88, 7.0], [-22.351, -3.519, 7.0], [-20.954, 0.66, 7.0], [-2.794, 5.719, 7.0], [-1.397, 2.86, 7.0], [-6.985, 0.22, 7.0], [-5.588, 4.399, 7.0], [-4.191, 1.54, 7.0], [-9.779, -1.1, 7.0], [-8.382, 3.08, 7.0], [-12.572, 4.619, 7.0], [-11.176, 1.76, 7.0], [-15.366, 3.299, 7.0], [-13.97, 0.44, 7.0]]}, "structure_after_dft": {"cell_A": [[-0.0, 7.039, 0.0], [-22.351, -3.519, 0.0], [0.0, 0.0, 29.159]], "symbols": ["Ga", "Ga", "Te", "Te", "Ga", "Ga", "Te", "Te", "Ga", "Ga", "Te", "Te", "Ga", "Ga", "Te", "Te", "Ga", "Ga", "Te", "Te", "Ga", "Ga", "Te", "Te", "Ga", "Ga", "Te", "Te", "Ga", "Ga", "Te", "Te", "Ga", "Ga", "Te", "Te", "Ga", "Ga", "Te", "Te", "Ga", "Ga", "Te", "Te", "Hf", "Hf", "Hf", "Hf", "Hf", "Hf", "Hf", "Hf", "Hf", "Hf", "Hf", "Hf", "Hf", "Hf", "Hf", "Hf", "N", "N", "N", "N", "N", "N", "N", "N", "N", "N", "N", "N", "N", "N", "N", "N", "Hf", "Hf", "Hf", "Hf", "Hf", "Hf", "Hf", "Hf", "Hf", "Hf", "Hf", "Hf", "Hf", "Hf", "Hf", "Hf", "N", "N", "N", "N", "N", "N", "N", "N", "N", "N", "N", "N", "N", "N", "N", "N", "Hf", "Hf", "Hf", "Hf", "Hf", "Hf", "Hf", "Hf", "Hf", "Hf", "Hf", "Hf", "Hf", "Hf", "Hf", "Hf", "N", "N", "N", "N", "N", "N", "N", "N", "N", "N", "N", "N", "N", "N", "N", "N", "Hf", "Hf", "Hf", "Hf", "Hf", "Hf", "Hf", "Hf", "Hf", "Hf", "Hf", "Hf", "Hf", "Hf", "Hf", "Hf", "N", "N", "N", "N", "N", "N", "N", "N", "N", "N", "N", "N", "N", "N", "N", "N"], "positions_A": [[-28.832, 2.506, 20.71], [-28.824, 2.53, 18.257], [-28.815, 4.887, 21.896], [-28.834, 4.848, 16.967], [-24.819, 2.596, 20.756], [-24.54, 2.677, 18.215], [-24.787, 4.945, 22.077], [-24.664, 5.156, 16.794], [-26.743, 6.106, 20.725], [-26.69, 6.106, 18.242], [-26.864, 8.407, 22.043], [-26.801, 8.444, 16.914], [-20.704, 2.576, 20.759], [-20.562, 2.719, 18.305], [-20.651, 4.914, 22.01], [-20.495, 5.085, 17.017], [-22.729, 6.069, 20.761], [-22.652, 6.421, 18.262], [-22.733, 8.452, 21.998], [-22.375, 8.716, 16.661], [-16.698, 2.522, 20.861], [-16.356, 2.797, 18.414], [-16.642, 4.922, 22.073], [-16.526, 5.129, 16.879], [-18.637, 6.138, 20.79], [-18.491, 6.258, 18.33], [-18.756, 8.421, 22.131], [-18.425, 8.664, 17.089], [-12.635, 2.529, 20.758], [-12.59, 2.54, 18.317], [-12.583, 4.878, 21.991], [-12.593, 4.898, 17.063], [-14.636, 6.053, 20.774], [-14.607, 6.212, 18.324], [-14.6, 8.387, 22.068], [-14.491, 8.472, 16.868], [-8.546, 2.522, 20.73], [-8.515, 2.573, 18.277], [-8.528, 4.886, 21.964], [-8.521, 4.89, 16.878], [-10.566, 6.067, 20.739], [-10.502, 6.031, 18.289], [-10.581, 8.404, 21.999], [-10.57, 8.425, 17.008], [-2.8, 5.71, 13.932], [-1.406, 2.838, 13.975], [-0.006, -0.021, 13.98], [-5.577, 4.413, 13.982], [-4.179, 1.538, 13.949], [-8.372, 3.106, 13.942], [-6.98, 0.253, 13.974], [-12.568, 4.631, 13.989], [-11.155, 1.754, 13.982], [-9.751, -1.099, 13.95], [-15.367, 3.297, 13.956], [-13.975, 0.457, 13.977], [-18.17, 1.964, 13.992], [-16.758, -0.896, 13.979], [-20.976, 0.66, 13.974], [-19.581, -2.199, 13.985], [-21.677, -1.437, 13.912], [-20.258, 2.746, 13.932], [-18.875, -0.122, 13.949], [-2.088, 0.737, 13.847], [-0.734, 4.928, 13.82], [-4.885, -0.532, 13.921], [-3.491, 3.623, 13.9], [-9.057, 1.007, 13.934], [-7.65, 5.196, 13.88], [-6.264, 2.337, 13.892], [-11.862, -0.326, 13.949], [-10.471, 3.855, 13.955], [-14.659, -1.647, 13.933], [-13.254, 2.544, 13.925], [-17.482, 4.05, 13.916], [-16.081, 1.205, 13.924], [-2.095, 0.77, 11.652], [-0.698, 4.949, 11.652], [-21.653, -1.43, 11.652], [-4.889, -0.55, 11.652], [-3.492, 3.629, 11.652], [-7.683, 5.169, 11.652], [-6.286, 2.31, 11.652], [-11.874, -0.33, 11.652], [-10.477, 3.849, 11.652], [-9.08, 0.99, 11.652], [-14.668, -1.65, 11.652], [-13.271, 2.53, 11.652], [-17.462, 4.069, 11.652], [-16.065, 1.21, 11.652], [-20.256, 2.75, 11.652], [-18.859, -0.11, 11.652], [-20.954, 0.66, 11.773], [-19.557, -2.2, 11.773], [-18.16, 1.98, 11.773], [-1.397, 2.86, 11.773], [0.0, 0.0, 11.773], [-4.191, 1.54, 11.773], [-2.794, 5.719, 11.773], [-8.382, 3.08, 11.773], [-6.985, 0.22, 11.773], [-5.588, 4.399, 11.773], [-11.176, 1.76, 11.773], [-9.779, -1.1, 11.773], [-13.97, 0.44, 11.773], [-12.572, 4.619, 11.773], [-16.763, -0.88, 11.773], [-15.366, 3.299, 11.773], [-1.397, 2.86, 9.453], [0.0, 0.0, 9.453], [-20.954, 0.66, 9.453], [-4.191, 1.54, 9.453], [-2.794, 5.719, 9.453], [-6.985, 0.22, 9.453], [-5.588, 4.399, 9.453], [-11.176, 1.76, 9.453], [-9.779, -1.1, 9.453], [-8.382, 3.08, 9.453], [-13.97, 0.44, 9.453], [-12.572, 4.619, 9.453], [-16.763, -0.88, 9.453], [-15.366, 3.299, 9.453], [-19.557, -2.2, 9.453], [-18.16, 1.98, 9.453], [-20.256, 2.75, 9.374], [-18.859, -0.11, 9.374], [-17.462, 4.069, 9.374], [-0.698, 4.949, 9.374], [-21.653, -1.43, 9.374], [-3.492, 3.629, 9.374], [-2.095, 0.77, 9.374], [-7.683, 5.169, 9.374], [-6.286, 2.31, 9.374], [-4.889, -0.55, 9.374], [-10.477, 3.849, 9.374], [-9.08, 0.99, 9.374], [-13.271, 2.53, 9.374], [-11.874, -0.33, 9.374], [-16.065, 1.21, 9.374], [-14.668, -1.65, 9.374], [-0.698, 4.949, 7.25], [-21.653, -1.43, 7.25], [-20.256, 2.75, 7.25], [-3.492, 3.629, 7.25], [-2.095, 0.77, 7.25], [-6.286, 2.31, 7.25], [-4.889, -0.55, 7.25], [-10.477, 3.849, 7.25], [-9.08, 0.99, 7.25], [-7.683, 5.169, 7.25], [-13.271, 2.53, 7.25], [-11.874, -0.33, 7.25], [-16.065, 1.21, 7.25], [-14.668, -1.65, 7.25], [-18.859, -0.11, 7.25], [-17.462, 4.069, 7.25], [-19.557, -2.2, 7.076], [-18.16, 1.98, 7.076], [-16.763, -0.88, 7.076], [-22.351, -3.519, 7.076], [-20.954, 0.66, 7.076], [-2.794, 5.719, 7.076], [-1.397, 2.86, 7.076], [-6.985, 0.22, 7.076], [-5.588, 4.399, 7.076], [-4.191, 1.54, 7.076], [-9.779, -1.1, 7.076], [-8.382, 3.08, 7.076], [-12.572, 4.619, 7.076], [-11.176, 1.76, 7.076], [-15.366, 3.299, 7.076], [-13.97, 0.44, 7.076]]}}, {"contact_thickness": "5 planes", "contact_strains": [-0.0018, -0.0335], "area_A2": 157.33, "weight": 0.5, "values": {"electron_barrier_eV": 0.297, "hole_barrier_eV": 1.826, "work_function_of_slab_underside_eV": 2.282, "vacuum_level_change_on_adding_sheet_eV": 1.602, "rigid_work_of_separation_J_per_m2": 0.983, "spacing_between_outer_planes_A": 3.038}, "largest_force_eV_per_A": 0.032, "structure_from_learned_potential": {"cell_A": [[-0.0, 7.039, 0.0], [-22.351, -3.519, 0.0], [0.0, 0.0, 31.467]], "symbols": ["Ga", "Ga", "Te", "Te", "Ga", "Ga", "Te", "Te", "Ga", "Ga", "Te", "Te", "Ga", "Ga", "Te", "Te", "Ga", "Ga", "Te", "Te", "Ga", "Ga", "Te", "Te", "Ga", "Ga", "Te", "Te", "Ga", "Ga", "Te", "Te", "Ga", "Ga", "Te", "Te", "Ga", "Ga", "Te", "Te", "Ga", "Ga", "Te", "Te", "Hf", "Hf", "Hf", "Hf", "Hf", "Hf", "Hf", "Hf", "Hf", "Hf", "Hf", "Hf", "Hf", "Hf", "Hf", "Hf", "N", "N", "N", "N", "N", "N", "N", "N", "N", "N", "N", "N", "N", "N", "N", "N", "Hf", "Hf", "Hf", "Hf", "Hf", "Hf", "Hf", "Hf", "Hf", "Hf", "Hf", "Hf", "Hf", "Hf", "Hf", "Hf", "N", "N", "N", "N", "N", "N", "N", "N", "N", "N", "N", "N", "N", "N", "N", "N", "Hf", "Hf", "Hf", "Hf", "Hf", "Hf", "Hf", "Hf", "Hf", "Hf", "Hf", "Hf", "Hf", "Hf", "Hf", "Hf", "N", "N", "N", "N", "N", "N", "N", "N", "N", "N", "N", "N", "N", "N", "N", "N", "Hf", "Hf", "Hf", "Hf", "Hf", "Hf", "Hf", "Hf", "Hf", "Hf", "Hf", "Hf", "Hf", "Hf", "Hf", "Hf", "N", "N", "N", "N", "N", "N", "N", "N", "N", "N", "N", "N", "N", "N", "N", "N", "Hf", "Hf", "Hf", "Hf", "Hf", "Hf", "Hf", "Hf", "Hf", "Hf", "Hf", "Hf", "Hf", "Hf", "Hf", "Hf", "N", "N", "N", "N", "N", "N", "N", "N", "N", "N", "N", "N", "N", "N", "N", "N"], "positions_A": [[-28.852, 2.538, 23.187], [-28.889, 2.483, 20.77], [-28.854, 4.888, 24.442], [-28.907, 4.768, 19.412], [-24.799, 2.571, 23.121], [-24.783, 2.587, 20.675], [-24.768, 4.931, 24.358], [-24.781, 4.996, 19.429], [-26.853, 6.082, 23.16], [-26.868, 6.052, 20.73], [-26.802, 8.424, 24.426], [-26.888, 8.378, 19.39], [-20.651, 2.643, 23.172], [-20.617, 2.682, 20.746], [-20.666, 4.984, 24.434], [-20.58, 4.987, 19.37], [-22.701, 6.109, 23.148], [-22.675, 6.149, 20.712], [-22.721, 8.483, 24.356], [-22.637, 8.52, 19.439], [-16.599, 2.63, 23.134], [-16.575, 2.655, 20.68], [-16.625, 4.969, 24.402], [-16.576, 5.055, 19.391], [-18.648, 6.174, 23.15], [-18.609, 6.202, 20.709], [-18.628, 8.506, 24.425], [-18.592, 8.571, 19.366], [-12.566, 2.59, 23.186], [-12.575, 2.556, 20.758], [-12.578, 4.92, 24.467], [-12.604, 4.859, 19.391], [-14.568, 6.12, 23.178], [-14.566, 6.128, 20.751], [-14.603, 8.469, 24.427], [-14.544, 8.429, 19.395], [-8.54, 2.522, 23.173], [-8.573, 2.471, 20.736], [-8.546, 4.886, 24.407], [-8.589, 4.833, 19.46], [-10.578, 6.092, 23.166], [-10.605, 6.044, 20.727], [-10.565, 8.418, 24.457], [-10.628, 8.405, 19.388], [-2.793, 5.714, 16.126], [-1.403, 2.847, 16.139], [-0.008, -0.012, 16.136], [-5.565, 4.419, 16.17], [-4.176, 1.543, 16.14], [-8.368, 3.102, 16.137], [-6.968, 0.252, 16.175], [-12.569, 4.629, 16.211], [-11.153, 1.756, 16.198], [-9.756, -1.099, 16.144], [-15.372, 3.293, 16.14], [-13.978, 0.457, 16.177], [-18.177, 1.956, 16.2], [-16.768, -0.909, 16.173], [-20.97, 0.654, 16.14], [-19.587, -2.209, 16.183], [-21.678, -1.431, 16.226], [-20.276, 2.735, 16.25], [-18.871, -0.137, 16.246], [-2.089, 0.752, 16.21], [-0.711, 4.94, 16.193], [-4.876, -0.53, 16.24], [-3.478, 3.624, 16.235], [-9.053, 0.998, 16.25], [-7.654, 5.191, 16.231], [-6.268, 2.342, 16.226], [-11.865, -0.323, 16.251], [-10.461, 3.856, 16.259], [-14.668, -1.649, 16.25], [-13.262, 2.536, 16.25], [-17.48, 4.045, 16.238], [-16.079, 1.199, 16.245], [-2.095, 0.77, 13.923], [-0.698, 4.949, 13.923], [-21.653, -1.43, 13.923], [-4.889, -0.55, 13.923], [-3.492, 3.629, 13.923], [-7.683, 5.169, 13.923], [-6.286, 2.31, 13.923], [-11.874, -0.33, 13.923], [-10.477, 3.849, 13.923], [-9.08, 0.99, 13.923], [-14.668, -1.65, 13.923], [-13.271, 2.53, 13.923], [-17.462, 4.069, 13.923], [-16.065, 1.21, 13.923], [-20.256, 2.75, 13.923], [-18.859, -0.11, 13.923], [-20.954, 0.66, 13.99], [-19.557, -2.2, 13.99], [-18.16, 1.98, 13.99], [-1.397, 2.86, 13.99], [0.0, 0.0, 13.99], [-4.191, 1.54, 13.99], [-2.794, 5.719, 13.99], [-8.382, 3.08, 13.99], [-6.985, 0.22, 13.99], [-5.588, 4.399, 13.99], [-11.176, 1.76, 13.99], [-9.779, -1.1, 13.99], [-13.97, 0.44, 13.99], [-12.572, 4.619, 13.99], [-16.763, -0.88, 13.99], [-15.366, 3.299, 13.99], [-1.397, 2.86, 11.686], [0.0, 0.0, 11.686], [-20.954, 0.66, 11.686], [-4.191, 1.54, 11.686], [-2.794, 5.719, 11.686], [-6.985, 0.22, 11.686], [-5.588, 4.399, 11.686], [-11.176, 1.76, 11.686], [-9.779, -1.1, 11.686], [-8.382, 3.08, 11.686], [-13.97, 0.44, 11.686], [-12.572, 4.619, 11.686], [-16.763, -0.88, 11.686], [-15.366, 3.299, 11.686], [-19.557, -2.2, 11.686], [-18.16, 1.98, 11.686], [-20.256, 2.75, 11.645], [-18.859, -0.11, 11.645], [-17.462, 4.069, 11.645], [-0.698, 4.949, 11.645], [-21.653, -1.43, 11.645], [-3.492, 3.629, 11.645], [-2.095, 0.77, 11.645], [-7.683, 5.169, 11.645], [-6.286, 2.31, 11.645], [-4.889, -0.55, 11.645], [-10.477, 3.849, 11.645], [-9.08, 0.99, 11.645], [-13.271, 2.53, 11.645], [-11.874, -0.33, 11.645], [-16.065, 1.21, 11.645], [-14.668, -1.65, 11.645], [-0.698, 4.949, 9.391], [-21.653, -1.43, 9.391], [-20.256, 2.75, 9.391], [-3.492, 3.629, 9.391], [-2.095, 0.77, 9.391], [-6.286, 2.31, 9.391], [-4.889, -0.55, 9.391], [-10.477, 3.849, 9.391], [-9.08, 0.99, 9.391], [-7.683, 5.169, 9.391], [-13.271, 2.53, 9.391], [-11.874, -0.33, 9.391], [-16.065, 1.21, 9.391], [-14.668, -1.65, 9.391], [-18.859, -0.11, 9.391], [-17.462, 4.069, 9.391], [-19.557, -2.2, 9.396], [-18.16, 1.98, 9.396], [-16.763, -0.88, 9.396], [-22.351, -3.519, 9.396], [-20.954, 0.66, 9.396], [-2.794, 5.719, 9.396], [-1.397, 2.86, 9.396], [-6.985, 0.22, 9.396], [-5.588, 4.399, 9.396], [-4.191, 1.54, 9.396], [-9.779, -1.1, 9.396], [-8.382, 3.08, 9.396], [-12.572, 4.619, 9.396], [-11.176, 1.76, 9.396], [-15.366, 3.299, 9.396], [-13.97, 0.44, 9.396], [0.0, 0.0, 7.223], [-20.954, 0.66, 7.223], [-19.557, -2.2, 7.223], [-2.794, 5.719, 7.223], [-1.397, 2.86, 7.223], [-5.588, 4.399, 7.223], [-4.191, 1.54, 7.223], [-9.779, -1.1, 7.223], [-8.382, 3.08, 7.223], [-6.985, 0.22, 7.223], [-12.572, 4.619, 7.223], [-11.176, 1.76, 7.223], [-15.366, 3.299, 7.223], [-13.97, 0.44, 7.223], [-18.16, 1.98, 7.223], [-16.763, -0.88, 7.223], [-18.859, -0.11, 7.0], [-17.462, 4.069, 7.0], [-16.065, 1.21, 7.0], [-21.653, -1.43, 7.0], [-20.256, 2.75, 7.0], [-2.095, 0.77, 7.0], [-0.698, 4.949, 7.0], [-6.286, 2.31, 7.0], [-4.889, -0.55, 7.0], [-3.492, 3.629, 7.0], [-9.08, 0.99, 7.0], [-7.683, 5.169, 7.0], [-11.874, -0.33, 7.0], [-10.477, 3.849, 7.0], [-14.668, -1.65, 7.0], [-13.271, 2.53, 7.0]]}, "structure_after_dft": {"cell_A": [[-0.0, 7.039, 0.0], [-22.351, -3.519, 0.0], [0.0, 0.0, 31.467]], "symbols": ["Ga", "Ga", "Te", "Te", "Ga", "Ga", "Te", "Te", "Ga", "Ga", "Te", "Te", "Ga", "Ga", "Te", "Te", "Ga", "Ga", "Te", "Te", "Ga", "Ga", "Te", "Te", "Ga", "Ga", "Te", "Te", "Ga", "Ga", "Te", "Te", "Ga", "Ga", "Te", "Te", "Ga", "Ga", "Te", "Te", "Ga", "Ga", "Te", "Te", "Hf", "Hf", "Hf", "Hf", "Hf", "Hf", "Hf", "Hf", "Hf", "Hf", "Hf", "Hf", "Hf", "Hf", "Hf", "Hf", "N", "N", "N", "N", "N", "N", "N", "N", "N", "N", "N", "N", "N", "N", "N", "N", "Hf", "Hf", "Hf", "Hf", "Hf", "Hf", "Hf", "Hf", "Hf", "Hf", "Hf", "Hf", "Hf", "Hf", "Hf", "Hf", "N", "N", "N", "N", "N", "N", "N", "N", "N", "N", "N", "N", "N", "N", "N", "N", "Hf", "Hf", "Hf", "Hf", "Hf", "Hf", "Hf", "Hf", "Hf", "Hf", "Hf", "Hf", "Hf", "Hf", "Hf", "Hf", "N", "N", "N", "N", "N", "N", "N", "N", "N", "N", "N", "N", "N", "N", "N", "N", "Hf", "Hf", "Hf", "Hf", "Hf", "Hf", "Hf", "Hf", "Hf", "Hf", "Hf", "Hf", "Hf", "Hf", "Hf", "Hf", "N", "N", "N", "N", "N", "N", "N", "N", "N", "N", "N", "N", "N", "N", "N", "N", "Hf", "Hf", "Hf", "Hf", "Hf", "Hf", "Hf", "Hf", "Hf", "Hf", "Hf", "Hf", "Hf", "Hf", "Hf", "Hf", "N", "N", "N", "N", "N", "N", "N", "N", "N", "N", "N", "N", "N", "N", "N", "N"], "positions_A": [[-28.802, 2.56, 23.018], [-28.85, 2.503, 20.576], [-28.799, 4.931, 24.233], [-28.854, 4.806, 19.272], [-24.709, 2.671, 23.042], [-24.72, 2.591, 20.51], [-24.754, 5.017, 24.36], [-24.73, 5.049, 19.163], [-26.749, 6.147, 23.015], [-26.758, 6.08, 20.546], [-26.779, 8.48, 24.29], [-26.904, 8.38, 19.169], [-20.658, 2.62, 23.094], [-20.614, 2.664, 20.651], [-20.656, 4.968, 24.326], [-20.576, 4.976, 19.31], [-22.706, 6.164, 23.084], [-22.702, 6.198, 20.598], [-22.678, 8.509, 24.357], [-22.519, 8.531, 19.211], [-16.63, 2.594, 23.083], [-16.513, 2.676, 20.602], [-16.621, 4.951, 24.347], [-16.582, 5.075, 19.247], [-18.636, 6.159, 23.082], [-18.591, 6.191, 20.624], [-18.66, 8.473, 24.381], [-18.572, 8.57, 19.33], [-12.583, 2.562, 23.065], [-12.583, 2.538, 20.627], [-12.566, 4.91, 24.308], [-12.618, 4.869, 19.333], [-14.602, 6.096, 23.075], [-14.606, 6.15, 20.629], [-14.585, 8.436, 24.34], [-14.515, 8.421, 19.237], [-8.513, 2.559, 23.027], [-8.528, 2.519, 20.571], [-8.5, 4.921, 24.266], [-8.563, 4.87, 19.261], [-10.549, 6.093, 23.044], [-10.563, 6.027, 20.591], [-10.543, 8.433, 24.306], [-10.603, 8.41, 19.307], [-2.804, 5.71, 16.172], [-1.41, 2.84, 16.199], [-0.003, -0.013, 16.18], [-5.57, 4.412, 16.223], [-4.178, 1.537, 16.189], [-8.377, 3.101, 16.173], [-6.973, 0.251, 16.21], [-12.571, 4.629, 16.23], [-11.156, 1.754, 16.222], [-9.757, -1.104, 16.185], [-15.371, 3.294, 16.177], [-13.977, 0.457, 16.212], [-18.179, 1.96, 16.229], [-16.764, -0.905, 16.216], [-20.977, 0.661, 16.193], [-19.586, -2.203, 16.219], [-21.676, -1.431, 16.236], [-20.27, 2.74, 16.262], [-18.872, -0.129, 16.259], [-2.091, 0.742, 16.186], [-0.722, 4.939, 16.182], [-4.888, -0.534, 16.238], [-3.486, 3.618, 16.232], [-9.062, 1.0, 16.253], [-7.658, 5.19, 16.214], [-6.273, 2.336, 16.217], [-11.864, -0.327, 16.263], [-10.47, 3.854, 16.27], [-14.668, -1.648, 16.258], [-13.26, 2.538, 16.253], [-17.48, 4.049, 16.236], [-16.082, 1.203, 16.249], [-2.095, 0.77, 13.973], [-0.698, 4.949, 13.973], [-21.653, -1.43, 13.973], [-4.889, -0.55, 13.973], [-3.492, 3.629, 13.973], [-7.683, 5.169, 13.973], [-6.286, 2.31, 13.973], [-11.874, -0.33, 13.973], [-10.477, 3.849, 13.973], [-9.08, 0.99, 13.973], [-14.668, -1.65, 13.973], [-13.271, 2.53, 13.973], [-17.462, 4.069, 13.973], [-16.065, 1.21, 13.973], [-20.256, 2.75, 13.973], [-18.859, -0.11, 13.973], [-20.954, 0.66, 13.985], [-19.557, -2.2, 13.985], [-18.16, 1.98, 13.985], [-1.397, 2.86, 13.985], [0.0, 0.0, 13.985], [-4.191, 1.54, 13.985], [-2.794, 5.719, 13.985], [-8.382, 3.08, 13.985], [-6.985, 0.22, 13.985], [-5.588, 4.399, 13.985], [-11.176, 1.76, 13.985], [-9.779, -1.1, 13.985], [-13.97, 0.44, 13.985], [-12.572, 4.619, 13.985], [-16.763, -0.88, 13.985], [-15.366, 3.299, 13.985], [-1.397, 2.86, 11.691], [0.0, 0.0, 11.691], [-20.954, 0.66, 11.691], [-4.191, 1.54, 11.691], [-2.794, 5.719, 11.691], [-6.985, 0.22, 11.691], [-5.588, 4.399, 11.691], [-11.176, 1.76, 11.691], [-9.779, -1.1, 11.691], [-8.382, 3.08, 11.691], [-13.97, 0.44, 11.691], [-12.572, 4.619, 11.691], [-16.763, -0.88, 11.691], [-15.366, 3.299, 11.691], [-19.557, -2.2, 11.691], [-18.16, 1.98, 11.691], [-20.256, 2.75, 11.696], [-18.859, -0.11, 11.696], [-17.462, 4.069, 11.696], [-0.698, 4.949, 11.696], [-21.653, -1.43, 11.696], [-3.492, 3.629, 11.696], [-2.095, 0.77, 11.696], [-7.683, 5.169, 11.696], [-6.286, 2.31, 11.696], [-4.889, -0.55, 11.696], [-10.477, 3.849, 11.696], [-9.08, 0.99, 11.696], [-13.271, 2.53, 11.696], [-11.874, -0.33, 11.696], [-16.065, 1.21, 11.696], [-14.668, -1.65, 11.696], [-0.698, 4.949, 9.421], [-21.653, -1.43, 9.421], [-20.256, 2.75, 9.421], [-3.492, 3.629, 9.421], [-2.095, 0.77, 9.421], [-6.286, 2.31, 9.421], [-4.889, -0.55, 9.421], [-10.477, 3.849, 9.421], [-9.08, 0.99, 9.421], [-7.683, 5.169, 9.421], [-13.271, 2.53, 9.421], [-11.874, -0.33, 9.421], [-16.065, 1.21, 9.421], [-14.668, -1.65, 9.421], [-18.859, -0.11, 9.421], [-17.462, 4.069, 9.421], [-19.557, -2.2, 9.442], [-18.16, 1.98, 9.442], [-16.763, -0.88, 9.442], [-22.351, -3.519, 9.442], [-20.954, 0.66, 9.442], [-2.794, 5.719, 9.442], [-1.397, 2.86, 9.442], [-6.985, 0.22, 9.442], [-5.588, 4.399, 9.442], [-4.191, 1.54, 9.442], [-9.779, -1.1, 9.442], [-8.382, 3.08, 9.442], [-12.572, 4.619, 9.442], [-11.176, 1.76, 9.442], [-15.366, 3.299, 9.442], [-13.97, 0.44, 9.442], [0.0, 0.0, 7.272], [-20.954, 0.66, 7.272], [-19.557, -2.2, 7.272], [-2.794, 5.719, 7.272], [-1.397, 2.86, 7.272], [-5.588, 4.399, 7.272], [-4.191, 1.54, 7.272], [-9.779, -1.1, 7.272], [-8.382, 3.08, 7.272], [-6.985, 0.22, 7.272], [-12.572, 4.619, 7.272], [-11.176, 1.76, 7.272], [-15.366, 3.299, 7.272], [-13.97, 0.44, 7.272], [-18.16, 1.98, 7.272], [-16.763, -0.88, 7.272], [-18.859, -0.11, 7.057], [-17.462, 4.069, 7.057], [-16.065, 1.21, 7.057], [-21.653, -1.43, 7.057], [-20.256, 2.75, 7.057], [-2.095, 0.77, 7.057], [-0.698, 4.949, 7.057], [-6.286, 2.31, 7.057], [-4.889, -0.55, 7.057], [-3.492, 3.629, 7.057], [-9.08, 0.99, 7.057], [-7.683, 5.169, 7.057], [-11.874, -0.33, 7.057], [-10.477, 3.849, 7.057], [-14.668, -1.65, 7.057], [-13.271, 2.53, 7.057]]}}], "notes_on_the_results": {"notes": ["the sheet is chemically bound, by over 1 J/m², so mixed states may lie in its gap, and the barriers only say where the free sheet's edges would lie"]}, "run_times": ["starting structure from the learned potential PET-MAD, 2 runs (172 to 204 atoms): 169 to 173 s each on 16 vCPUs (AMD EPYC).", "r²SCAN+rVV10 relaxation in our DFT code, 2 runs (172 to 204 atoms): 5,980 to 6,136 s each on 60 vCPUs (AMD EPYC, Intel Xeon).", "r²SCAN+rVV10 single point in our DFT code, 2 runs (172 to 204 atoms): 485 to 607 s each on 60 vCPUs (Intel Xeon).", "r²SCAN+rVV10 single points on the whole and its two parts in our DFT code, 2 runs (172 to 204 atoms): 862 to 2,462 s each on 60 vCPUs (AMD EPYC, Intel Xeon)."]}